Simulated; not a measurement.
{"formula": "GaOBr", "space_group": "Pca2_1", "property": "effective masses", "method": {"name": "r²SCAN+rVV10 without spin–orbit coupling or phonons, as the bare bands' conductivity masses, averaged over each edge's carriers at 300 K", "program": "The DFT code and BoltzTraP2 26.3.1", "known_error": "In our tests against HSE06 with spin–orbit coupling, r²SCAN's mean masses were 8% off for the electrons of 12 semiconductors and 13% off for the holes of nine, which were mostly too light."}, "notes": ["The layers lie in the ac plane.", "A carrier's mass is the harmonic mean over directions.", "The distance to the next band is the least at one k-point, among the states within 0.1 eV of the edge.", "The remaining notes are on the crystal's structure and ground state.", "The gap in r²SCAN+rVV10 is typically 20 to 30% too narrow, by our tests."], "caution": "The crystal's structure or ground state is in some doubt; see the notes after the results.", "structure": {"cell": {"a": 5.708, "b": 8.718, "c": 5.087}, "sites": [["Ga", "4a", 0.0851, 0.0992, 0], ["O", "4a", 0.1278, 0.0395, 0.3475], ["Br", "4a", 0.0071, 0.6585, 0.3888]], "relaxed_in": "r²SCAN+rVV10", "starting_structure": "a calculated one, made by putting other elements into a structure from the Materials Project or the Crystallography Open Database and relaxing it with the learned potential PET-OMat"}, "values": {"electron_mass_mₑ": 0.38, "electron_masses_by_direction_mₑ": {"along c": 0.35, "along a": 0.4, "along b": 0.4}, "electron_mass_within_layers_mₑ": 0.37, "electron_density_of_states_mass_mₑ": 0.37, "effective_density_of_conduction_states_at_300_K_per_cm3": 5.7e+18, "conduction_bottom_at": "Γ", "distance_to_the_next_conduction_band_eV": 2.81, "hole_mass_mₑ": 1.8, "hole_masses_by_direction_mₑ": {"along a": 1.1, "along c": 1.5, "along b": 13}, "hole_mass_within_layers_mₑ": 1.2, "hole_density_of_states_mass_mₑ": 3.0, "effective_density_of_valence_states_at_300_K_per_cm3": 1.3e+20, "valence_top_at": "Γ", "distance_to_the_next_valence_band_eV": 0.06}, "ground_state": {"method": "r²SCAN+rVV10", "program": "dft", "energy_above_hull_meV_per_atom": 5, "magnetic_order": "none"}, "notes_on_the_results": {"notes": ["The remaining notes are on the crystal's structure and ground state.", "Learned potentials relaxed some other structures of this formula and put them higher, and DFT didn't calculate them, so one may still be lower."]}, "run_times": {"this_property": ["r²SCAN+rVV10 single point with band energies, 5 runs (12 atoms, 36 k-points): from 12 s (bands at 50 k-points) to 33 s (bands at 320 k-points) on 16 vCPUs, summing to 1.8 min.", "r²SCAN+rVV10 single point with band energies (12 atoms, 36 k-points, bands at 35 k-points): 24 s on 4 vCPUs (Intel Xeon).", "BoltzTraP2, band interpolation and Boltzmann transport (12 atoms, 5 bands, 576 irreducible k-points): 15 s on 4 vCPUs (AMD EPYC).", "Together these used 31 vCPU-minutes."]}}